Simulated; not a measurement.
{"formula": "Y4Ir4Ga", "space_group": "C2/m", "property": "relaxed structure and formation energy", "method": {"name": "r²SCAN", "program": "our DFT code", "known_error": "On alloys and other crystals with few anions or none in our tests, it missed measured formation enthalpies by 0.05 eV per atom and volumes by 1.5% on average. Its competing phases and elements may have used any of our builds. Put on one zero, their energies agreed within 0.13 meV per atom in nine of ten, but about one magnetic run in fifty ended in another state."}, "notes": ["A learned potential took the relaxation's first steps, and DFT finished it. No distortion of lower symmetry was looked for, except any that an order of spins or orbitals brings, so the crystal may be unstable against one.", "The values with spin–orbit coupling rest on a further run, with no atom moved. All the others leave it out. In our tests on six compounds, our DFT code and VASP differed by 0.01 eV per atom on average in the coupling's effect on the formation energy.", "The hull is built from a list of measured and predicted phases of these elements, in the same method. Most of those were relaxed by a learned potential and then loosely by DFT, which in a few left the potential's cell as it was.", "In our tests the cohesive energies of 22 transition metals missed by 0.4 eV per atom on average, and a compound carries its elements' errors in proportion.", "The states at the Fermi level are averaged over about 0.1 eV.", "A label such as Y1 counts that element's sites, in the structure's order.", "The formation energy is relative to hcp Y (ferromagnetic in r²SCAN, unlike the real metal; the moments lower that metal by about 40 meV per Y atom), fcc Ir and α-Ga.", "Our list of phases has no other structure of this formula, so none was compared."], "structure": {"cell": {"a": 10.426, "b": 4.095, "c": 9.463, "beta": 111.13}, "sites": [["Y", "4i", 0.1089, 0, 0.3863], ["Y", "4i", 0.2461, 0, 0.8355], ["Ir", "4i", 0.39, 0, 0.3787], ["Ir", "4i", 0.458, 0, 0.1359], ["Ga", "2a", 0, 0, 0]], "relaxed_in": "r²SCAN", "before_relaxation": {"source": "a guess, made by putting other elements into another crystal's structure, and relaxing or resizing it with learned potentials", "space_group": "C2/m", "cell": {"a": 10.391, "b": 4.121, "c": 9.455, "beta": 110.86}, "sites": [["Y", "4i", 0.1079, 0, 0.3855], ["Y", "4i", 0.2448, 0, 0.838], ["Ir", "4i", 0.3928, 0, 0.3805], ["Ir", "4i", 0.458, 0, 0.1358], ["Ga", "2a", 0, 0, 0]]}}, "values": {"formation_energy_eV_per_atom": -0.897, "energy_above_hull_meV_per_atom": 10, "cohesive_energy_eV_per_atom": 6.21, "band_gap_eV": 0.0, "states_at_fermi_level_per_eV_per_atom": 0.52, "unenhanced_sommerfeld_coefficient_mJ_per_K2_per_mol_of_atoms": 1.22, "density_g_per_cm3": 10.52, "volume_Å3_per_atom": 20.94, "magnetic_order": "none", "formation_energy_with_spin_orbit_eV_per_atom": -0.884, "band_gap_with_spin_orbit_eV": 0.0, "states_at_fermi_level_with_spin_orbit_per_eV_per_atom": 0.49, "dimensions_of_bonding": 3, "is_polar": false, "nearest_neighbours_Å": {"Ir–Ga": 2.54, "Ir–Ir": 2.59, "Y–Ir": 2.87}, "neighbours": {"Y1": "7 Ir at 2.96 to 3.10 Å, 1 Ga at 3.41 Å and 6 Y at 3.54 to 3.65 Å", "Y2": "6 Ir at 2.87 to 3.03 Å, 3 Ga (2 at 3.26 and 1 at 3.45 Å) and 5 Y (1 at 3.54, 2 at 3.63 and 2 at 3.70 Å)", "Ir1": "2 Ir at 2.59 and 2.64 Å and 7 Y at 2.87 to 3.05 Å", "Ir2": "2 Ga at 2.54 Å, 2 Ir at 2.64 and 3.00 Å and 6 Y at 2.90 to 3.10 Å", "Ga": "4 Ir at 2.54 Å and 8 Y (4 at 3.26, 2 at 3.41 and 2 at 3.45 Å) [distorted icosahedron]"}, "lowest_mixture_of_other_formulas": [{"formula": "Y2Ir2Ga", "space_group": "Immm", "share_of_atoms": 0.556, "formation_energy_eV_per_atom": -0.942, "structure_is_by_analogy": true}, {"formula": "Y4Ir3", "space_group": "R-3m", "share_of_atoms": 0.311, "formation_energy_eV_per_atom": -0.859, "structure_is_from": "Alexandria"}, {"formula": "YIr2", "space_group": "Fd-3m", "share_of_atoms": 0.133, "formation_energy_eV_per_atom": -0.872, "structure_is_from": "the Materials Project"}], "energy_above_that_mixture_meV_per_atom": 10}, "notes_on_the_results": {"notes": ["The relaxed crystal is itself among the listed phases, one built by analogy with a form of Y₄Co₄Ga.", "No lower state came from starting with parallel or opposed spins."]}, "run_times": {"relaxation_and_ground_state": ["The learned potential PET-MAD, first guess at the structure, which DFT may not use (9 atoms): 9 s on 4 vCPUs (Intel Xeon).", "Our DFT code, r²SCAN single point, 4 runs (9 atoms): from 12 s (200 k-points, light settings) to 16 s (240 k-points, light settings) on 4 vCPUs (AMD EPYC), summing to 59 s.", "Our DFT code, r²SCAN single point, 9 runs: from 7 s (9 atoms, 200 k-points, spin-polarised, light settings) to 23 s (18 atoms, 120 k-points, spin-polarised, light settings) on 16 vCPUs (AMD EPYC), summing to 2.2 min.", "Our DFT code, r²SCAN relaxation (9 atoms, 240 k-points, 7 steps): 16 s on 16 vCPUs (AMD EPYC).", "Our DFT code, r²SCAN single point with band energies (9 atoms, 240 k-points, bands at 314 k-points): 17 s on 16 vCPUs (AMD EPYC).", "Our DFT code, r²SCAN single point with density of states (9 atoms, 98 k-points, 784-point k-mesh for the density of states): 13 s on 16 vCPUs (AMD EPYC).", "Our DFT code, r²SCAN+SOC single point with density of states (9 atoms, 98 k-points, 784-point k-mesh for the density of states): 36 s on 16 vCPUs (AMD EPYC).", "Together these used 61 vCPU-minutes."]}}